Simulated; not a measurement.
{"formula": "C12H16FNO5", "space_group": "P2_1", "property": "relaxed structure and formation energy", "method": {"name": "r²SCAN+rVV10", "program": "dft", "known_error": "On molecular and organic crystals with hydrogen in our tests, none with a Hubbard U, it put 14 formation energies 0.1 eV per atom below their measured enthalpies, and made volumes 5% too small, on average. Its competing phases and elements may have used any of our builds. Put on one zero, their energies agreed within 0.13 meV per atom in nine of ten, but about one magnetic run in fifty ended in another state."}, "notes": ["The hull is built from a list of measured and predicted phases of these elements, in the same method. Most of those were relaxed by a learned potential and then loosely by DFT, which in a few left the potential's cell as it was.", "The formation energy leaves out zero-point energy, which matters with so much hydrogen, and in our tests those of compounds rich in N–H bonds lay 0.06 to 0.19 eV per atom below their measured enthalpies.", "The cohesive energy is relative to free atoms, and not to free molecules.", "An organic compound can lie far above the hull and still keep, since its bonds change only over high barriers.", "The groups are judged by their atoms' distances, and leave out bonds to metals.", "A label such as C1 counts that element's sites, in the structure's order.", "The formation energy is relative to graphite, H₂ molecules, O₂ molecules, N₂ molecules and F₂ molecules.", "Our list of phases has no other structure of this formula, so none was compared.", "In a crystal of molecules, the gap in r²SCAN+rVV10 was typically 35 to 45% narrower than by G₀W₀ in our tests."], "structure": {"cell": {"a": 6.386, "b": 6.598, "c": 14.284, "beta": 103.2}, "sites": [["C", "2a", 0.0099, 0, 0.1698], ["C", "2a", 0.0194, 0.0768, 0.5809], ["C", "2a", 0.0478, 0.1764, 0.1215], ["C", "2a", 0.1212, 0.8219, 0.1572], ["C", "2a", 0.195, 0.9592, 0.6477], ["C", "2a", 0.193, 0.1734, 0.0622], ["C", "2a", 0.2464, 0.6576, 0.7464], ["C", "2a", 0.2647, 0.8272, 0.0986], ["C", "2a", 0.3057, -0.0014, 0.0499], ["C", "2a", 0.3709, 0.8969, 0.5965], ["C", "2a", 0.4225, 0.5838, 0.6982], ["C", "2a", 0.4658, 0.2604, 0.3396], ["H", "2a", 0.034, 0.8164, 0.8695], ["H", "2a", 0.0796, 0.4733, 0.4706], ["H", "2a", 0.0927, 0.1848, 0.54], ["H", "2a", 0.096, 0.3832, 0.7186], ["H", "2a", 0.096, 0.6835, 0.1939], ["H", "2a", 0.1714, 0.2162, 0.3628], ["H", "2a", 0.2194, 0.3115, 0.0255], ["H", "2a", 0.255, 0.6341, 0.3848], ["H", "2a", 0.2682, 0.0543, 0.7102], ["H", "2a", 0.3178, 0.7482, 0.8103], ["H", "2a", 0.2974, 0.8167, 0.5299], ["H", "2a", 0.3764, 0.3496, 0.2784], ["H", "2a", 0.4215, -0.0045, 0.0052], ["H", "2a", 0.4149, 0.3377, 0.6185], ["H", "2a", 0.4201, 0.1084, 0.5048], ["H", "2a", 0.4581, 1.0013, 0.2486], ["O", "2a", 0.0974, 0.7858, 0.6798], ["O", "2a", 0.1073, 0.684, 0.3661], ["O", "2a", 0.3247, 0.455, 0.6211], ["O", "2a", 0.3208, 0.1811, 0.3926], ["O", "2a", 0.4767, 0.075, 0.5736], ["N", "2a", 0.1345, 0.4891, 0.7714], ["F", "2a", 0.3731, 0.6542, 0.0894]], "relaxed_in": "r²SCAN+rVV10", "before_relaxation": {"source": "a measured one from the Crystallography Open Database", "space_group": "P2_1", "cell": {"a": 6.458, "b": 6.725, "c": 14.505, "beta": 102.36}, "sites": [["C", "2a", 0.0163, 0, 0.1708], ["C", "2a", 0.0179, 0.0624, 0.5835], ["C", "2a", 0.0519, 0.1748, 0.126], ["C", "2a", 0.1251, 0.8259, 0.1551], ["C", "2a", 0.1893, 0.9438, 0.647], ["C", "2a", 0.1935, 0.1757, 0.0654], ["C", "2a", 0.2377, 0.6477, 0.743], ["C", "2a", 0.2636, 0.8382, 0.0955], ["C", "2a", 0.3019, 0.0068, 0.0501], ["C", "2a", 0.3644, 0.8832, 0.5961], ["C", "2a", 0.4147, 0.5753, 0.6961], ["C", "2a", 0.4758, 0.2494, 0.341], ["H", "2a", 0.0195, 0.7935, 0.8636], ["H", "2a", 0.0714, 0.4727, 0.4627], ["H", "2a", 0.083, 0.1619, 0.5482], ["H", "2a", 0.093, 0.4099, 0.724], ["H", "2a", 0.1033, 0.704, 0.1847], ["H", "2a", 0.2056, 0.2027, 0.3666], ["H", "2a", 0.2154, 0.2954, 0.034], ["H", "2a", 0.2371, 0.6258, 0.3805], ["H", "2a", 0.2527, 0.026, 0.7035], ["H", "2a", 0.3006, 0.7271, 0.8004], ["H", "2a", 0.3006, 0.8115, 0.5364], ["H", "2a", 0.3961, 0.3285, 0.2864], ["H", "2a", 0.3995, 0.0079, 0.0095], ["H", "2a", 0.4044, 0.3517, 0.6181], ["H", "2a", 0.4324, 0.0842, 0.5168], ["H", "2a", 0.4787, 0.9993, 0.2568], ["O", "2a", 0.092, 0.7714, 0.6773], ["O", "2a", 0.1102, 0.6606, 0.3618], ["O", "2a", 0.3218, 0.4469, 0.621], ["O", "2a", 0.3299, 0.1728, 0.3938], ["O", "2a", 0.4709, 0.0586, 0.5746], ["N", "2a", 0.126, 0.4829, 0.7694], ["F", "2a", 0.3707, 0.6679, 0.0834]]}}, "values": {"formation_energy_eV_per_atom": -0.406, "energy_above_hull_meV_per_atom": 234, "cohesive_energy_eV_per_atom": 4.69, "band_gap_eV": 3.82, "gap_is_direct": true, "least_direct_gap_eV": 3.82, "density_g_per_cm3": 1.55, "volume_Å3_per_atom": 8.37, "magnetic_order": "none", "covalent_groups_of_non_metals_per_formula_unit": {"C12H16FNO5": 1}, "dimensions_of_bonding": 0, "is_polar": true, "nearest_neighbours_Å": {"H–O": 0.97, "H–N": 1.02, "C–H": 1.08, "C–F": 1.36, "C–N": 1.38, "C–O": 1.42}, "neighbours": {"C1": "1 N at 1.38 Å and 2 C at 1.40 and 1.41 Å", "C2": "2 H at 1.09 Å (107° apart), 1 O at 1.42 Å and 1 C at 1.51 Å (O–C–C 111°)", "C3, C4, C6 and C9": "1 H at 1.08 Å and 2 C at 1.38 to 1.41 Å (C–C–C 117 to 122°)", "C5, C10, C11 and C12": "1 H at 1.09 to 1.10 Å, 1 O at 1.42 to 1.43 Å and 2 C at 1.51 to 1.53 Å", "C7": "1 H at 1.10 Å, 1 N at 1.41 Å, 1 O at 1.45 Å and 1 C at 1.53 Å", "C8": "1 F at 1.36 Å and 2 C at 1.38 Å", "H1, H2, H3, H5, H7, H9, H10, H11, H12, H13 and H16": "1 C at 1.08 to 1.10 Å", "H4": "1 N at 1.02 Å, facing 1 O at 2.04 Å (N–H···O 154°)", "H6, H8 and H15": "1 O at 0.98 to 0.99 Å, facing 1 O at 1.65 to 1.75 Å (O–H···O 172 to 176°)", "H14": "1 O at 0.97 Å, facing 1 O at 1.92 Å (O–H···O 154°)", "O1": "2 C at 1.43 and 1.45 Å (114° apart)", "O2, O3, O4 and O5": "1 H at 0.97 to 0.99 Å and 1 C at 1.42 to 1.43 Å", "N": "1 H at 1.02 Å and 2 C at 1.38 and 1.41 Å (C–N–C 124°)", "F": "1 C at 1.36 Å"}, "lowest_mixture_of_other_formulas": [{"formula": "H2O", "space_group": "R-3", "share_of_atoms": 0.429, "formation_energy_eV_per_atom": -1.067, "structure_is_from": "the Materials Project"}, {"formula": "C", "share_of_atoms": 0.329}, {"formula": "NH4F", "space_group": "P-43m", "share_of_atoms": 0.171, "formation_energy_eV_per_atom": -0.962, "structure_is_from": "our own calculations"}, {"formula": "CH4", "space_group": "I-43m", "share_of_atoms": 0.071, "formation_energy_eV_per_atom": -0.258, "structure_is_from": "the Materials Project"}], "energy_above_that_mixture_meV_per_atom": 234}, "measured": ["Measured at 173 K: a = 6.458 Å, b = 6.725 Å, c = 14.505 Å and β = 102.36° (Ojala et al., Acta Crystallographica C, 2010; COD 2017914). The relaxed volume is 4.8% smaller. In the measured cell, the relaxed fractional coordinates put every atom but H within 0.16 Å of its measured place, and every H within 0.24 Å. A measured place of H is often rough, above all where it was found with X-rays, which hardly see H and put it too near the atom that it is bonded to."], "notes_on_the_results": {"notes": ["DFT reaches this structure both by itself and after a learned potential has taken the relaxation's first steps. No distortion of lower symmetry was looked for, except any that an order of spins or orbitals brings, so the crystal may be unstable against one.", "The strongest bonds, judged by their lengths, form separate C₁₂H₁₆O₅NF groups, and the shortest contact between those is H–O at 1.65 Å. Between atoms other than H it is O–O at 2.64 Å.", "The NH₄F in the mixture lies 11 meV per atom below a measured form, which is in space group P6_3mc (COD 2107259).", "No moments survive from a start with parallel spins.", "The band gap is direct, at Γ. The conduction bands are as low at the zone-boundary point k = (0, 0, 0.5), to within 0.01 eV. Here k is in the reciprocal axes of the conventional cell."]}, "run_times": {"relaxation_and_ground_state": ["The learned potential PET-MAD, first guess at the structure, which DFT may not use (70 atoms): 44 s on 4 vCPUs (Intel Xeon).", "r²SCAN+rVV10 single point, 2 runs (70 atoms, spin-polarised): 37 s (16 k-points) and 41 s (24 k-points) on 16 vCPUs (Intel Xeon).", "r²SCAN+rVV10 relaxation, 4 runs (70 atoms): from 24 s (12 k-points, 6 steps) to 51 s (72 k-points, 2 steps) on 16 vCPUs (Intel Xeon), summing to 2.5 min.", "r²SCAN+rVV10 single point with band energies, 2 runs (70 atoms, 24 k-points): 61 s (bands at 56 k-points) and 69 s (bands at 23 k-points) on 16 vCPUs (Intel Xeon).", "Together these used 98 vCPU-minutes."]}}